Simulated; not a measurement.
{"formula": "Rb2MoF6", "space_group": "P-3m1", "property": "effective masses", "method": {"name": "r²SCAN+U without spin–orbit coupling or phonons, as the bare bands' conductivity masses, averaged over each edge's carriers at 300 K", "program": "The DFT code and BoltzTraP2 26.3.1"}, "notes": ["A carrier's mass is the harmonic mean over directions.", "The distance to the next band is the least at one k-point, among the states within 0.1 eV of the edge.", "A density-of-states mass is that of one band with both spins which would hold as many carriers.", "The moments are held in their order, which a real crystal may have lost at 300 K. Another order, even of nearly the same energy, can halve or double a heavy mass.", "These masses can depend strongly on the U, and with the same U two codes differed by a quarter in one of our tests. Real carriers in such a crystal may hop as small polarons, which are left out.", "The remaining notes are on the crystal's structure and ground state.", "The gap in r²SCAN+U may be too narrow, but a U on Mo or W can also open a gap in a crystal that is really a metal.", "r²SCAN+U can choose the wrong magnetic order, or give one to a crystal that really has none."], "caution": "Some of these results are doubtful; see the notes after them.", "values": {"electron_mass_mₑ": 14, "electron_masses_by_direction_mₑ": {"in the ab plane": 24, "along c": 8.0}, "electron_density_of_states_mass_mₑ": 6.8, "effective_density_of_conduction_states_at_300_K_per_cm3": 4.4e+20, "conduction_bottom_at": "Γ", "distance_to_the_next_conduction_band_of_its_spin_eV": 3.44, "distance_to_the_conduction_bottom_of_the_other_spin_eV": 1.04, "hole_mass_mₑ": 15, "hole_masses_by_direction_mₑ": {"in the ab plane": 14, "along c": 20}, "hole_density_of_states_mass_mₑ": 12, "effective_density_of_valence_states_at_300_K_per_cm3": 1e+21, "valence_top_at": "M", "distance_to_the_next_valence_band_of_its_spin_eV": 0.0, "distance_to_the_valence_top_of_the_other_spin_eV": 2.99}, "structure": {"cell": {"a": 5.993, "c": 4.808}, "sites": [["Rb", "2d", "1/3", "2/3", 0.2972], ["Mo", "1a", 0, 0, 0], ["F", "6i", 0.1569, 0.8431, 0.7704]], "relaxed_in": "r²SCAN+U (U = 2.7 eV on Mo)", "starting_structure": "a calculated one, made by putting other elements into a structure from the Materials Project or the Crystallography Open Database and relaxing it with the learned potential PET-OMat"}, "ground_state": {"method": "r²SCAN+U", "program": "dft", "energy_above_hull_meV_per_atom": 0, "magnetic_order": "ferromagnetic", "kind_of_order_is_decided_in_this_method": false}, "notes_on_the_results": {"notes": ["The remaining notes are on the crystal's structure and ground state.", "The magnetic order is undecided, since the lowest states are too close to rank with confidence.", "The gap depends on the order: in r²SCAN+U and on the same k-points, another state, with opposed spins and no net moment, has a gap that is 0.14 eV wider."], "on_the_method": {"known_error": "We have no test on magnets or on bands as narrow as its electrons' and holes', whose masses depend strongly on the functional and the U, and whose real carriers often hop as small polarons."}}, "run_times": {"this_property": ["r²SCAN+U single point with band energies, 4 runs (9 atoms, 384 k-points, spin-polarised): from 7 s (bands at 53 k-points) to 23 s (bands at 60 k-points) on 16 vCPUs, summing to 62 s.", "BoltzTraP2, band interpolation and Boltzmann transport (9 atoms, 3 bands, 73 irreducible k-points): 3 s on 4 vCPUs (AMD EPYC).", "Together these used 17 vCPU-minutes."]}}